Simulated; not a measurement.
{"formula": "RbKCeBr6", "space_group": "P-31c", "property": "refractive index and optical absorption", "method": {"name": "r²SCAN+rVV10 by independent particles, moved to HSE06's gap, without excitons, local fields, phonons or spin–orbit coupling", "program": "dft", "known_error": "In our tests on 54 crystals with direct gaps over 1.2 eV, it missed the refractive index measured below the gap by 3% on average, while Abbe numbers were about a quarter too high, and absorption near the edge was often only half the measured."}, "notes": ["r²SCAN+rVV10 misplaces the f levels of Ce, so the transitions from or to them are unreliable.", "The onsets share the error of HSE06's gap. In our three tests on gaps that end in an empty f level, HSE06 without spin–orbit coupling lay 0 to 1.1 eV above the measured optical gap.", "Coordinates of k are in the reciprocal axes of the conventional cell.", "The remaining notes are on the crystal's structure and ground state.", "r²SCAN leaves the 4f electron of trivalent Ce at the Fermi level, which can make an insulator a metal. A partly filled 4f shell has several states in r²SCAN, and a calculation can end in one that is up to 0.1 eV per atom above the lowest.", "The gap of a halide in r²SCAN+rVV10 is typically 25 to 35% too narrow, by our tests."], "caution": "Some of these results are doubtful; see the notes after them.", "structure": {"cell": {"a": 8.041, "c": 12.926}, "sites": [["Rb", "2b", 0, 0, 0], ["K", "2c", "1/3", "2/3", 0.25], ["Ce", "2d", "2/3", "1/3", 0.25], ["Br", "12i", 0.0443, 0.3888, 0.6262]], "relaxed_in": "r²SCAN+rVV10", "starting_structure": "a calculated one from the Alexandria database"}, "values": {"refractive_index_at_long_wavelengths": 1.77, "electronic_permittivity": 3.13, "refractive_index_at_589_nm": 1.87, "refractive_index_at_589_nm_by_polarisation": {"across c": 1.87, "along c": 1.88}, "birefringence_at_long_wavelengths": 0.001, "birefringence_at_589_nm": 0.005, "abbe_number": null, "onset_of_direct_absorption_at_1_per_μm_eV": 2.81, "onset_above_band_gap_eV": 0.19, "onset_of_direct_absorption_at_10_per_μm_eV": 2.86, "direct_absorption_at_589_nm_per_μm": 0, "efficiency_of_an_ideal_solar_cell_0.5_μm_thick_by_direct_absorption_percent": 6.6}, "ground_state": {"method": "r²SCAN+rVV10", "program": "dft", "energy_above_hull_meV_per_atom": 48, "magnetic_order": "none"}, "notes_on_the_results": {"notes": ["Every transition is moved up by 1.20 eV, which makes the least direct gap 2.66 eV, as in HSE06. The band gap in HSE06 is 2.62 eV, and without phonons nothing is absorbed between the two.", "The transition across r²SCAN+rVV10's least direct gap, at a point near k = (0.67, −0.33, 0.33), is forbidden or nearly so: its Kane energy 2|p|²/m is under 0.01 eV. The first transition at that point whose mean Kane energy is 1 eV or more lies 2.23 eV higher.", "The polarisations' onsets lie close together: their spread, from where one reaches 1 per μm to where all do, is 0.01 eV.", "Up to 10 eV, the mean ε₂, smoothed by 0.1 eV, has peaks of 2.1 at 3.1 eV, 3.9 at 4.9 eV, 4.3 at 6.9 eV and 3.7 at 9.0 eV.", "The mean index rises by 0.1405 from 656 to 486 nm, for an Abbe number of 6.2, which doesn't count, since the crystal absorbs at or near those wavelengths.", "Sunlight (AM1.5G) offers 4.8 mA/cm² above the band gap of 2.62 eV, of which a film 500 nm thick on a mirror, with no reflection at its front, absorbs 3.1. With only the radiative loss of a perfect absorber with that gap, a film's efficiency would be 6.6%.", "Spin–orbit coupling, which is left out, narrows the band gap by 0.09 eV, and may move the onsets by as much.", "The remaining notes are on the crystal's structure and ground state.", "Its Ce comes out tetravalent, with no moment, which is doubtful in a compound without N, O, F or Cl: in our tests Ce was trivalent in all 30 such compounds that had a gap and a measured structure, though most of their formulas ask for that. So the real crystal, if it exists, may have moments on Ce, and then a narrower gap or none, whatever the method's usual error."]}, "run_times": {"this_property": ["HSE06 single point with band energies (18 atoms, 24 k-points, bands at 1 k-point): 68 s on 32 vCPUs (AMD EPYC).", "r²SCAN+rVV10 single point with independent-particle optics (18 atoms, 24 k-points, 217 bands, k·p interpolation between the k-points): 1.7 min on 4 vCPUs (Intel Xeon).", "r²SCAN+rVV10 single point with independent-particle optics (18 atoms, 24 k-points, 1 k-point for the optics, 56 empty bands): 92 s on 4 vCPUs (Intel Xeon).", "Together these used 49 vCPU-minutes."]}}